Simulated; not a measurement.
{"formula": "NbF5", "space_group": "C2/m", "property": "the formation energy and the cohesive energy", "method": {"name": "the RPA on formation and cohesion, starting from the crystal as relaxed in r²SCAN+rVV10", "program": "VASP 6.6.1", "as_run": ["VASP calculated the energy by the RPA, with exact exchange, on r²SCAN's orbitals, for the structure that r²SCAN+rVV10 relaxed, and moved no atom."], "by_quantity": ["formation energy, cohesive energy: RPA"], "in_general": "Exact exchange plus correlation in the random-phase approximation (RPA), on r²SCAN's orbitals, for the relaxed crystal, its elements and most free atoms, without vibrations. It takes metals and magnets. In our tests it missed 41 measured formation enthalpies by 0.05 eV per atom on average, and r²SCAN by 0.07. Twelve light insulators' cohesive energies were 0.1 to 0.4 eV per atom below the measurements in Goldzak et al. (2022). VASP gives the exchange and correlation energies. In a second check, our DFT code repeats them for the crystal and most elements, but no free atom. Our own scripts combine and extrapolate runs with several cutoffs, k-meshes, boxes and frozen cores.", "caveats": ["In our tests the RPA bound most nonmagnetic oxides and fluorides too weakly, usually by under 0.1 eV per atom, and at worst by about 0.2.", "The error is judged from the changes with the k-mesh and from tests against a second program. The cohesive energy's error also has an allowance for the free atoms, which is largest, and partly a guess, for an open d shell. Both errors leave out the RPA's own error.", "The RPA's orbitals, r²SCAN's and not PBEsol's, were chosen here partly because they matched measured energies and volumes slightly better, in tests that may have included this crystal."]}, "notes": ["VASP calculated the energy by the RPA, with exact exchange, on r²SCAN's orbitals, for the structure that r²SCAN+rVV10 relaxed, and moved no atom.", "The error is judged from the changes with the k-mesh and from tests against a second program. The cohesive energy's error also has an allowance for the free atoms, which is largest, and partly a guess, for an open d shell. Both errors leave out the RPA's own error. Between two forms of one formula the elements cancel, which usually leaves an error of 0.01 to 0.025 eV per atom. The calculations went as far as 12 k-points for NbF₅, with reduced cutoffs on the finest mesh."], "structure": {"cell": {"a": 9.361, "b": 14.164, "c": 4.869, "beta": 98.75}, "sites": [["Nb", "4g", 0, 0.2061, 0], ["Nb", "4i", 0.2633, 0, 0.7387], ["F", "4i", 0.1273, 0, 0.4196], ["F", "4i", 0.3497, 0, 0.1117], ["F", "8j", 0.1138, 0.1873, 0.3436], ["F", "8j", 0.1218, 0.2911, 0.8718], ["F", "8j", 0.1237, 0.0966, 0.8788], ["F", "8j", 0.1277, 0.4017, 0.3585]], "relaxed_in": "r²SCAN+rVV10", "starting_structure": "a calculated one from the Materials Project"}, "values": {"formation_energy_by_the_RPA_in_eV_per_atom": -3.08, "cohesive_energy_by_the_RPA_in_eV_per_atom": 4.84}, "notes_on_the_results": {"notes": ["Formation energy by the RPA: −3.08 ± 0.03 eV per atom, from bcc Nb (space group Im-3m) and F₂ molecules, whose energies were found beforehand. Solid Nb is as r²SCAN+rVV10 relaxed it.", "r²SCAN+rVV10 itself gives a formation energy of −3.360 eV per atom. In our tests the RPA bound most nonmagnetic oxides and fluorides too weakly, usually by under 0.1 eV per atom, and at worst by about 0.2.", "Cohesive energy by the RPA: 4.84 ± 0.07 eV per atom, from free atoms, without zero-point motion. For comparison, it gives 7.0 ± 0.3 for bcc Nb and 0.72 for F₂ molecules, in eV per atom.", "r²SCAN+rVV10 itself gives a cohesive energy of 5.23 eV per atom. On the same structure as the RPA, exact exchange alone gives 3.0 eV per atom."], "on_the_method": {"uncertainty_of_the_calculation": {"formation energy": "0.03 eV per atom", "cohesive energy": "0.07 eV per atom"}}}, "run_times": {"this_calculation": ["Choice of k-meshes: 2 s on 4 vCPUs (AMD EPYC).", "VASP, r²SCAN ground state, 4 runs (24 atoms): from 55 s (2 k-points) to 20 min (432 k-points) on 16 vCPUs (AMD EPYC), summing to 24 min.", "VASP, RPA@r²SCAN total energy with its ground state (24 atoms, 2 k-points, 540 eV cutoff, all bands, 360 eV response cutoff): 2.2 h on 32 vCPUs (Intel Xeon).", "VASP, RPA@r²SCAN total energy at reduced cutoffs with its ground state (24 atoms, 2 k-points, 400 eV cutoff, bands to 220 eV, 150 eV response cutoff): 7.7 min on 16 vCPUs (AMD EPYC).", "VASP, RPA@r²SCAN total energy at reduced cutoffs with its ground state, 2 runs (24 atoms, 400 eV cutoff, bands to 220 eV, 150 eV response cutoff): 15 min (5 k-points) and 27 min (12 k-points) on 32 vCPUs.", "Together these used 102 vCPU-hours."]}}